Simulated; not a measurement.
{"formula": "MgRh2SnO6", "space_group": "R3", "property": "orbital make-up of the electronic states", "method": {"name": "r²SCAN, with Löwdin's projections of the states", "program": "our DFT code", "known_error": "In our tests on 61 crystals, our DFT code and VASP agreed within 0.05 eV on a centre and 1 point on a share nine times in ten, but another choice of orbitals often changes a share by 10 to 60% of itself, and typically moves a centre by 0.1 eV, or by 0.3 for an early metal's d and 0.7 for a metal's p."}, "notes": ["Our DFT code projects the states on free atoms' orbitals, made orthogonal by Löwdin's method, and our own script averages over energy, so counts and shares are approximate.", "A shell's centre is the mean energy of the middle 80% of its filled states, over all its element's atoms, and its marks are the means around their 10% and 90% points. Its count includes its share of the bonds, so a formally empty shell has one too.", "What a shell has below the lowest energy that is counted, as in the 2s bands of N, O and F, is left out, so its count can be short.", "Energies are from the valence-band top, and states are counted down to −12 eV, or −17 for Sn 5s. A shell may have gaps between its marks, so its centre is a mean and needn't be a level. Weight in a distant band can pull a mark far out, and the centre too.", "The shares of the highest filled and the lowest empty state are means over any states that are degenerate with them. Those within 0.3 eV can differ, since a flatter band nearby can outweigh that state.", "The rest of the states lies in shells that aren't named, such as most elements' outer s, or in no orbital, as between the atoms. Most metals' empty p shells aren't projected on, so their neighbours' counts and shares take in part of that weight.", "These states are calculated without spin–orbit coupling, which would split Sn 5p.", "The remaining notes are on the crystal's structure and ground state.", "In our tests on compounds of Rh, Ir, Pd, Pt or Au with oxygen or a halogen, the gap in r²SCAN was typically 30 to 50% narrower than HSE06's, which may itself be too wide."], "structure": {"cell": {"a": 5.208, "c": 13.91}, "sites": [["Mg", "3a", 0, 0, 0], ["Rh", "3a", 0, 0, 0.2031], ["Rh", "3a", 0, 0, 0.7028], ["Sn", "3a", 0, 0, 0.5009], ["O", "9b", 0.0363, 0.6701, 0.2721], ["O", "9b", 0.0356, 0.3656, 0.7731]], "relaxed_in": "r²SCAN", "starting_structure": "a calculated one from the Alexandria database"}, "values": {"filled_shells": {"Rh 4d": {"electrons_per_atom": 7.3, "centre_eV": -2.12, "lower_mark_eV": -6.1, "upper_mark_eV": -0.2}, "Sn 5s": {"electrons_per_atom": 0.7, "centre_eV": -7.16, "lower_mark_eV": -8.3, "upper_mark_eV": -1.3}, "Sn 5p": {"electrons_per_atom": 0.8, "centre_eV": -5.53, "lower_mark_eV": -6.7, "upper_mark_eV": -2.5}, "O 2p": {"electrons_per_atom": 5.0, "centre_eV": -4.13, "lower_mark_eV": -6.5, "upper_mark_eV": -1.7}}, "shares_within_0.3_eV_of_the_valence_band_top_percent": {"Rh 4d": 69, "O 2p": 28, "Sn 5p": 1, "Sn 5s": 1, "the rest": 2}, "shares_within_0.3_eV_of_the_conduction_band_bottom_percent": {"Rh 4d": 64, "O 2p": 23, "Sn 5s": 2, "Sn 5p": 2, "the rest": 10}, "shares_of_the_highest_filled_state_percent": {"Rh 4d": 65, "O 2p": 33, "the rest": 2}, "shares_of_the_lowest_empty_state_percent": {"Rh 4d": 67, "O 2p": 18, "Sn 5s": 2, "Sn 5p": 2, "the rest": 11}}, "ground_state": {"method": "r²SCAN", "program": "our DFT code", "energy_above_hull_meV_per_atom": 19, "magnetic_order": "none"}, "repeats": [{"of": "the analysis of the shells", "report": ["Our own script projected VASP's r²SCAN states of our DFT code's structure on free atoms' orbitals, made orthogonal by Löwdin's method, so counts and shares are approximate.", "Filled states per atom, of the shells that this analysis covers, with their centre, and in brackets their mean energies around the 10% and the 90% mark: Rh 4d, 7.3 electrons at −2.11 eV (−6.09 to −0.20); Sn 5s, 0.7 electrons at −7.11 eV (−8.28 to −1.23); Sn 5p, 0.8 electrons at −5.53 eV (−6.70 to −2.48); O 2p, 5.0 electrons at −4.14 eV (−6.56 to −1.67).", "Energies are from the valence-band top, and states are counted down to −12 eV, or −17 for Sn 5s. A shell may have gaps between its marks, and a little weight in a distant band can pull either one far out."]}, {"of": "the analysis of the band edges", "report": ["Our own script projected VASP's r²SCAN states of our DFT code's structure on free atoms' orbitals, made orthogonal by Löwdin's method, so counts and shares are approximate.", "States within 0.3 eV of the valence-band top: 69% Rh 4d, 28% O 2p, 1% Sn 5p and 1% Sn 5s. The highest filled state itself is 65% Rh 4d and 32% O 2p.", "States within 0.3 eV of the conduction-band bottom: 65% Rh 4d, 22% O 2p, 2% Sn 5s, 2% Sn 5p and 10% in other orbitals. The lowest empty state itself is 67% Rh 4d, 18% O 2p, 2% Sn 5s, 2% Sn 5p and 11% in other orbitals.", "The analysis covers only Rh 4d, Sn 5s, Sn 5p and O 2p, so any other shell, such as the s of Mg and Rh, counts among the other orbitals, however large its part."]}], "run_times": {"this_property": ["Our DFT code, r²SCAN single point with density of states (10 atoms, 6×6×6 k-mesh, 13×13×13 k-mesh for the density of states): 19 s on 16 vCPUs (AMD EPYC)."]}}